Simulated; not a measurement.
{"formula": "Y3BiO3", "space_group": "C2/m", "property": "point defect", "of": {"defect": "C on Bi's site"}, "method": {"name": "HSE06 supercell at one k-point, with the atoms held where r²SCAN left them after a search in PBEsol, and corrected for its size", "program": "VASP 6.6.1, with our DFT code for the band gap and the permittivities, and pydefect 0.10.1 for the correction"}, "notes": ["Charges from +1 to −1 were calculated, in a supercell of 70 atoms whose images lie 11.7 Å apart. There, at one mean-value k-point, away from Γ, VASP relaxed eight defect structures with PBEsol, and then, with r²SCAN, the best at each charge that the defect held. A relaxation stops, often at its first step in the second functional, once it is predicted to gain under 4 meV more in the first or 8 meV in the second, and that gain is counted. One that runs out of steps may have up to 50 meV left. The size correction (after Kumagai and Oba) uses a static permittivity of 21 to 29 by axis."], "caution": "Some of these results are doubtful; see the notes after them.", "values": {"host_band_gap_eV": 0.71, "stable_charges": [0, -1], "further_charges_may_be_stable": true, "transition_levels": [{"charges": "0/-1", "above_valence_band_eV": null, "below_conduction_band_eV": null}]}, "structure": {"cell": {"a": 13.114, "b": 3.897, "c": 11.737, "beta": 118.43}, "sites": [["Y", "4i", 0.1221, 0, 0.4403], ["Y", "4i", 0.1291, 0, 0.9038], ["Y", "4i", 0.3459, 0, 0.795], ["Bi", "4i", 0.3815, 0, 0.3197], ["O", "4i", 0.0623, 0, 0.1911], ["O", "4i", 0.3108, 0, 0.5922], ["O", "4i", 0.3374, 0, 0.9857]], "relaxed_in": "r²SCAN", "starting_structure": "a guess, made by putting other elements into another crystal's structure, and relaxing or resizing it with learned potentials"}, "ground_state": {"method": "r²SCAN", "program": "our DFT code", "energy_above_hull_meV_per_atom": 36, "magnetic_order": "none"}, "notes_on_the_results": {"notes": ["VASP then ran HSE06 on two of the defect's structures and on the perfect cell, with the atoms held. Those are the states that were stable in r²SCAN or might become so, and the hybrid hasn't tested any other charge. The valence-band top is the perfect cell's highest level, moved by r²SCAN's step from its k-point to the true top, and the gap of 0.7 eV is HSE06's by our DFT code. These values leave out spin–orbit coupling, which hardly changes the ground state's gap.", "As the Fermi level rises through the gap, the defect's charge goes from 0 to −1. (0/−1) isn't settled: at a charge of 0, not every starting structure settled in the search for a distortion that traps its hole. It isn't known whether the defect can turn positive.", "Counting from the valence-band top, the study from r²SCAN's energies, in the same gap, has (0/−1) not settled.", "At a charge of −1, it has 5 Y at 2.36 to 2.56 Å and 4 O at 3.14 to 3.21 Å, where Bi had 8 Y at 3.22 to 3.44 Å, 10 O at 3.66 to 3.89 Å and 3 Bi at 3.89 Å (of which 4 Y are now 4.89 to 4.97 Å away, 3 Bi are now 4.18 to 5.67 Å away and 6 O are now 4.14 to 5.15 Å away), and lies 2.0 Å off the site, and 3 O atoms have moved 1.2 Å off their sites.", "In HSE06 some of the charge is in a band at a charge of 0, so that state is left out.", "These further numbers aren't settled. A state at a charge of 0 isn't counted, since some of the charge is in a band. If it is counted, then by HSE06's own states, at 0 and −1, (0/−1) lies 0.16 eV above the valence-band top. The energy of so spread a hole depends on the cell. At its one k-point, the perfect crystal's highest filled level lies 0.13 eV below the valence-band top, and the hole gains up to 0.10 eV by exchange with itself.", "At a charge of −1 it has moved so far that it is really an interstitial beside a vacancy. Only the nearest neighbours are listed, so longer bonds may be left out.", "The remaining notes are on the crystal's structure and ground state.", "In r²SCAN, a gap as narrow as this crystal's is often half the real one, or less."], "on_the_method": {"known_error": "Only two deep acceptors' levels were checked, which were 0.06 and 0.13 eV deeper than measured."}}, "run_times": {"this_property": ["Our DFT code, r²SCAN single point (14 atoms, 36 k-points): 9 s on 4 vCPUs (AMD EPYC).", "Our DFT code, HSE06 single point with band energies, 2 runs (14 atoms, 81 k-points): 3.1 min (bands at 3 k-points) and 4.1 min (bands at 1 k-point) on 16 vCPUs (AMD EPYC).", "Our DFT code, r²SCAN single point with band energies (14 atoms, 100 k-points, bands at 4 k-points): 19 s on 4 vCPUs (AMD EPYC).", "Our DFT code, r²SCAN DFPT Γ-point phonons, permittivity and Born charges with their ground state (14 atoms, 108 k-points, 192-point k-mesh for the density and further k-points of its own for the field's response): 4.4 min on 16 vCPUs (AMD EPYC).", "pydefect, finite-size charge corrections, 8 runs: 2 to 3 s each on 4 vCPUs, summing to 21 s.", "Its runs, timed or not, include those on the perfect crystal, and the semilocal search for the defect's structures."]}}